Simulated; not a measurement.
{"formula": "LiLaPdSn", "space_group": "F-43m", "property": "relaxed structure and formation energy", "method": {"name": "r²SCAN", "program": "dft", "known_error": "On alloys and other crystals with few anions or none in our tests, it missed measured formation enthalpies by 0.05 eV per atom and volumes by 1.5% on average. Its competing phases and elements may have used any of our builds. Put on one zero, their energies agreed within 0.13 meV per atom in nine of ten, but about one magnetic run in fifty ended in another state."}, "notes": ["A learned potential took the relaxation's first steps, and DFT finished it. No distortion of lower symmetry was looked for, except any that an order of spins or orbitals brings, so the crystal may be unstable against one.", "The values with spin–orbit coupling rest on a further run, with no atom moved. All the others leave it out.", "The hull is built from a list of measured and predicted phases of these elements, in the same method. Most of those were relaxed by a learned potential and then loosely by DFT, which in a few left the potential's cell as it was.", "In our tests the cohesive energies of 22 transition metals missed by 0.4 eV per atom on average, and a compound carries its elements' errors in proportion.", "Our list of phases has no other structure of this formula, so none was compared.", "In an intermetallic compound, boride, carbide or silicide of a transition metal, the gap in r²SCAN can be too wide as well as too narrow."], "caution": "Some of these results are doubtful; see the notes after them.", "structure": {"cell": {"a": 6.961}, "sites": [["Li", "4a", 0, 0, 0], ["La", "4c", 0.25, 0.25, 0.25], ["Pd", "4b", 0.5, 0.5, 0.5], ["Sn", "4d", 0.75, 0.75, 0.75]], "relaxed_in": "r²SCAN", "before_relaxation": {"source": "a calculated one from the Open Quantum Materials Database", "space_group": "F-43m", "cell": {"a": 6.968}, "sites": [["Li", "4a", 0, 0, 0], ["La", "4c", 0.25, 0.25, 0.25], ["Pd", "4b", 0.5, 0.5, 0.5], ["Sn", "4d", 0.75, 0.75, 0.75]]}}, "values": {"formation_energy_eV_per_atom": -0.802, "energy_above_hull_meV_per_atom": 0, "cohesive_energy_eV_per_atom": 4.02, "band_gap_eV": 0.3, "gap_is_direct": false, "least_direct_gap_eV": 0.76, "density_g_per_cm3": 7.31, "volume_Å3_per_atom": 21.08, "magnetic_order": "none", "formation_energy_with_spin_orbit_eV_per_atom": -0.802, "band_gap_with_spin_orbit_eV": 0.3, "least_direct_gap_with_spin_orbit_eV": 0.72, "dimensions_of_bonding": 3, "is_polar": false, "nearest_neighbours_Å": {"La–Pd": 3.01, "Li–La": 3.01, "Li–Sn": 3.01}, "neighbours": {"Li": "4 La at 3.01 Å, 4 Sn at 3.01 Å and 6 Pd at 3.48 Å", "La": "4 Li at 3.01 Å, 4 Pd at 3.01 Å and 6 Sn at 3.48 Å", "Pd": "4 La at 3.01 Å, 4 Sn at 3.01 Å and 6 Li at 3.48 Å", "Sn": "4 Li at 3.01 Å, 4 Pd at 3.01 Å and 6 La at 3.48 Å"}, "lowest_mixture_of_other_formulas": [{"formula": "LaPdSn", "space_group": "P-62m", "share_of_atoms": 0.452, "formation_energy_eV_per_atom": -0.985, "structure_is_from": "the Materials Project"}, {"formula": "Li17Sn4", "space_group": "F-43m", "share_of_atoms": 0.243, "formation_energy_eV_per_atom": -0.391, "structure_is_from": "the Materials Project"}, {"formula": "La3Pd5", "space_group": "Fdd2", "share_of_atoms": 0.159, "formation_energy_eV_per_atom": -0.879, "structure_is_by_analogy": true}, {"formula": "Li4La3Sn4", "space_group": "Immm", "share_of_atoms": 0.146, "formation_energy_eV_per_atom": -0.769, "structure_is_by_analogy": true}], "energy_above_that_mixture_meV_per_atom": -10}, "notes_on_the_results": {"notes": ["With a gap as narrow as this crystal's, r²SCAN can put the wrong valley lowest, as it does in Ge.", "The formation energy is relative to bcc Li, double hcp La, fcc Pd (ferromagnetic in r²SCAN, unlike the real metal; the moments lower that metal by about 10 meV per Pd atom) and grey Sn.", "No moments survive from a start with parallel spins.", "The band gap is indirect, from a point near k = (0.18, 0.18, 0) to a point near k = (0.61, 0, 0). The least direct gap lies at a point near k = (0.24, 0.18, 0). Here k is in the reciprocal axes of the conventional cell."]}, "run_times": {"relaxation_and_ground_state": ["The learned potential PET-MAD, first guess at the structure, which DFT may not use (4 atoms): 11 s on 4 vCPUs (AMD EPYC).", "r²SCAN single point, 4 runs (4 atoms): from 3 s (432 k-points) to 7 s (5×5×5 k-mesh, spin-polarised) on 4 vCPUs (AMD EPYC), summing to 18 s.", "r²SCAN relaxation (4 atoms, 6×6×6 k-mesh, 4 steps): 7 s on 4 vCPUs (AMD EPYC).", "r²SCAN single point with band energies, 3 runs (4 atoms, 7×7×7 k-mesh): from 5 s (bands at 16 k-points) to 7 s (bands at 70 k-points) on 4 vCPUs (AMD EPYC), summing to 17 s.", "r²SCAN+SOC single point with band energies (4 atoms, 5×5×5 k-mesh, bands at 11 k-points): 6 s on 4 vCPUs (AMD EPYC).", "Together these used 3.9 vCPU-minutes."]}}